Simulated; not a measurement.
{"formula": "La2O2Te", "space_group": "I4/mmm", "property": "self-trapping of a carrier as a small polaron", "of": {"carrier": "hole"}, "method": {"name": "r²SCAN supercell at one k-point, searched from several distortions in PBEsol, with the carrier's self-interaction avoided by taking its energy from an orbital of the distorted, neutral cell and its forces from a run with a twentieth of it", "program": "VASP 6.6.1, with our DFT code for the permittivities", "known_error": "In 34 cases in oxides and halides, of which only three were free holes, it agreed with measurement on whether a carrier traps itself."}, "notes": ["A starting distortion around a single atom was calculated for Te and O, and for no other element.", "The values leave out spin–orbit coupling.", "The remaining notes are on the crystal's structure and ground state.", "The gap in r²SCAN is typically 20 to 30% too narrow, by our tests.", "With spin–orbit coupling a gap in r²SCAN is usually too narrow, so it needn't be nearer the real one than the gap without."], "structure": {"cell": {"a": 4.131, "c": 13.159}, "sites": [["La", "4e", 0, 0, 0.3409], ["O", "4d", 0, 0.5, 0.25], ["Te", "2a", 0, 0, 0]], "relaxed_in": "r²SCAN", "starting_structure": "a measured one from the Crystallography Open Database"}, "values": {"trapping_energy_eV": 0.0}, "ground_state": {"method": "r²SCAN", "program": "our DFT code", "energy_above_hull_meV_per_atom": 0, "magnetic_order": "none"}, "notes_on_the_results": {"notes": ["The supercell has 60 atoms, and its images lie 11.7 Å apart. In that cell, at one mean-value k-point, away from Γ, VASP relaxed four starting distortions with PBEsol, in which none bound the hole, and then the likeliest of them with r²SCAN. In r²SCAN, at that k-point, the undistorted cell's highest filled orbital is 81% on Te, 10% on O and 10% on La, counting only what lies within spheres about the atoms.", "No self-trapped hole was found. From the likeliest starting structure it spread too far to count as localised in both functionals, even when the forces that it exerts on the atoms were artificially increased. So the trapping energy is given as 0. A large polaron, wider than the cell, isn't ruled out."]}, "run_times": {"this_property": ["Our DFT code, r²SCAN single point (5 atoms, 100 k-points): 5 s on 4 vCPUs (AMD EPYC).", "Our DFT code, r²SCAN DFPT Γ-point phonons, permittivity and Born charges with their ground state (5 atoms, 147 k-points, further k-points of its own for the field's response): 46 s on 4 vCPUs (AMD EPYC).", "pydefect, finite-size charge corrections, 2 runs: 2 s each on 4 vCPUs."]}}